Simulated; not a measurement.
{"formula": "CoTi4Te8", "space_group": "C2/m", "property": "orbital make-up of the electronic states", "method": {"name": "r²SCAN+rVV10, with Löwdin's projections of the states", "program": "our DFT code", "known_error": "In our tests on 61 crystals, our DFT code and VASP agreed within 0.05 eV on a centre and 1 point on a share nine times in ten, but another choice of orbitals often changes a share by 10 to 60% of itself, and typically moves a centre by 0.1 eV, or by 0.3 for an early metal's d and 0.7 for a metal's p."}, "notes": ["Our DFT code projects the states on free atoms' orbitals, made orthogonal by Löwdin's method, and our own script averages over energy, so counts and shares are approximate.", "A shell's centre is the mean energy of the middle 80% of its filled states, over all its element's atoms, and its marks are the means around their 10% and 90% points. Its count includes its share of the bonds, so a formally empty shell has one too.", "Energies are from the Fermi level, and states are counted down to −12 eV, or −17 for Ti 3d, Te 5s and Te 5p. A shell may have gaps between its marks, so its centre is a mean and needn't be a level. Weight in a distant band can pull a mark far out, and the centre too.", "Densities of states are of both spins, and are converged to about 5%, except beside narrow peaks and in dips. Those at the Fermi level are averaged over about 0.1 eV, so beside a steep edge they take in its tail.", "The rest of the states lies in shells that aren't named, such as most elements' outer s, or in no orbital, as between the atoms. Most metals' empty p shells aren't projected on, so their neighbours' counts and shares take in part of that weight.", "These states are calculated without spin–orbit coupling, which would split Te 5p.", "The remaining notes are on the crystal's structure and ground state.", "r²SCAN+rVV10 can give a metal moments that are too large, or that the real one lacks, and can choose the wrong order.", "r²SCAN puts the magnetic metals Cr, Fe and Co too low in energy beside many of their compounds, so this crystal's energy above the hull may be too high."], "structure": {"cell": {"a": 12.72, "b": 7.652, "c": 9.163, "beta": 133.76}, "sites": [["Co", "2a", 0, 0, 0], ["Ti", "4h", 0, 0.2633, 0.5], ["Ti", "4i", 0.2515, 0, 0.0085], ["Te", "4i", 0.0447, 0, 0.3352], ["Te", "4i", 0.4495, 0, 0.6689], ["Te", "8j", 0.2023, 0.2531, 0.169]], "relaxed_in": "r²SCAN+rVV10", "starting_structure": "a guess, made by putting other elements into another crystal's structure, and relaxing or resizing it with learned potentials"}, "values": {"filled_shells": {"Co 3d": {"electrons_per_atom": 7.8, "centre_eV": -2.14, "lower_mark_eV": -4.2, "upper_mark_eV": -0.8}, "Ti 3d": {"electrons_per_atom": 2.9, "centre_eV": -2.42, "lower_mark_eV": -6.0, "upper_mark_eV": -0.5}, "Te 5s": {"electrons_per_atom": 1.8, "centre_eV": -11.62, "lower_mark_eV": -12.5, "upper_mark_eV": -8.9}, "Te 5p": {"electrons_per_atom": 4.4, "centre_eV": -3.3, "lower_mark_eV": -5.3, "upper_mark_eV": -1.4}}, "states_at_the_fermi_level_per_eV_per_atom": 0.47, "mean_states_per_eV_per_atom_in_ranges_from_the_fermi_level": {"−1.5 to 0 eV": 0.51, "−0.3 to 0 eV": 0.33, "0 to 0.3 eV": 0.71, "0 to 1.5 eV": 1.16}, "shares_at_the_fermi_level_percent": {"Ti 3d": 70, "Te 5p": 20, "Co 3d": 5, "Te 5s": 1, "the rest": 4}, "states_at_the_fermi_level_per_eV_per_atom_of_its_element": {"Co 3d": 0.32, "Ti 3d": 1.07, "Te 5s": 0.009, "Te 5p": 0.15}}, "ground_state": {"method": "r²SCAN+rVV10", "program": "our DFT code", "energy_above_hull_meV_per_atom": 28, "magnetic_order": "ferromagnetic"}, "notes_on_the_results": {"notes": ["Within 1.5 eV of the Fermi level the density of states, per eV and atom and averaged over about 0.1 eV, is highest (1.79) at +1.00 eV. It stays above half of that from +0.78 to +1.48 eV. Within 1.5 eV of the Fermi level it is lowest (0.23) at −0.35 eV."]}, "run_times": {"this_property": ["Our DFT code, r²SCAN+rVV10 single point with density of states, 2 runs (13 atoms, 11×11×11 k-mesh for the density of states, spin-polarised): 3.9 min (6×6×6 k-mesh) and 8.6 min (9×9×9 k-mesh) on 16 vCPUs (AMD EPYC)."]}}